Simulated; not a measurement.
{"step": "SiCl3F* → SiCl2F* + Cl*", "face": "C54-TiSi₂(111)", "about": "Part of a network of reactions for the thermal atomic layer deposition of TiSi2 on itself. The slab was cut from the crystal at rev-vdW-DF2's lattice (a = 4.805, b = 8.267, c = 8.541 Å), and is 6.9 Å thick, with its lowest 42% of atoms held and Si outermost. In rev-vdW-DF2 it had the lowest surface energy of 26 endings of 9 low-index faces that aren't polar, each in its smallest cell, at chemical potentials midway between those of the film's equilibria with its two neighbouring solids. In rev-vdW-DF2's tests of this slab with Cl, CO and an adatom, a finer k-mesh than the energies' moved an energy of adsorption by up to 0.01 eV (1.1%), a wider cell (where the site was the same) by 0.006 eV (0.5%), and more held layers by 0.04 eV (3.5%), where the percentages are of those energies' mean size. The film is taken to be this form of the crystal, though it may grow in another, or be amorphous.", "method": "Plane-wave PAW DFT in our DFT code. rev-vdW-DF2 made the structures and vibrations, from starts that learned potentials proposed, and r²SCAN+rVV10, optB88-vdW and RPBE are single points on those structures. optB88-vdW is close kin to rev-vdW-DF2, so their agreement shows little, and RPBE has no dispersion, so it binds large fragments too weakly. A star marks what is adsorbed. Each fragment is alone in its cell on a clean face, where a film that grows is crowded and rough. Energies are electronic, with no zero-point energy unless they say so. The slab is Ti24Si48, with its lowest 30 atoms held, in a cell of 1.36 nm² by 25 Å, with a dipole correction. Its k-mesh is 2×2 shifted for structures and 3×3 for energies, which are extrapolated from a Gaussian smearing of 0.2 eV. Each energy had a search for lower electronic states. rev-vdW-DF2's also tested for a magnet, and the other methods have spin only where it found one. Wavenumbers are with the slab held still, so by the reduced mass the stretch of a bond to one of its atoms is too low, by up to about half where that atom is much the lighter. Reactants and products are each at their lowest found, and apart, from runs that aren't among those timed here. For a metal complex that any cycle doses, a whole silane, H2, O2, O3 and N2O, that is only among the forms in which it lands from the gas. Free molecules and solids were relaxed in rev-vdW-DF2 too, in cells and meshes of their own, and each method has one cutoff for them and the slab. Atoms count as bonded within 1.22 times the sum of their covalent radii plus 0.1 Å, and hollows of different stacking aren't told apart.", "search": "The learned potential PET-MAD began 18 scans and 40 guesses with the bonds half made, and refined the lowest, which it also tried at 24 other places. Another learned potential climbed from 32 copies of the lowest tops. DFT tried 4 of the lowest paths, and a lower one may exist. Moves between sites and conformers are taken to be faster than the step. One calculator jumped between all these structures, which is the likely cause of any warning on its trajectory's energy.", "known_errors": ["Against 15 barriers of small molecules on Ru, Rh, Ir and NiAl, derived from measurements (three are those of functionals that match molecular beams, one of them RPBE), the mean absolute error was 0.41 eV (46% of the mean size) in rev-vdW-DF2, 0.50 (55%) in r²SCAN+rVV10, 0.35 (39%) in optB88-vdW and 0.16 (18%) in RPBE. On average rev-vdW-DF2 put the 7 from the gas 0.56 eV (77%) too low, the 5 splittings on the surface 0.29 eV (31%) too low and the 3 recombinations 0.28 eV (22%) too high. In rev-vdW-DF2, 29 differences between them of over 0.2 eV (0.87 on average) were 58% off, and 86% had the right sign. So rev-vdW-DF2 missed our pass mark (0.2 eV and 25%, with differences under 50% off and 85% right in sign). RPBE met it. Trends between faces are barely tested. No measured case had a halogen, a precursor or a large ligand, or was on Mo or a silicide.", "A random 162 steps were searched again on PET-MAD alone, about three times as hard and from another seed. In rev-vdW-DF2 its top was over 0.1 eV lower (about 14% of a typical barrier) in 24, and that much higher in 11. Only 10 of the lower ones were converged saddles that lead to the products, and those were at most 0.5 eV lower.", "As a test of the program alone, VASP made r²SCAN+rVV10 single points on the same structures for 1099 steps of smaller fragments without spin. Its barriers differed from our DFT code's by a mean 0.004 eV (0.6% of their mean size), and by at most 0.03."], "outcome": "The top is a saddle that was converged on DFT's forces, with a negative curvature along its mode. DFT relaxations from its two sides gave the structures before and after it. Those could stop at 0.05 eV/Å, so either may be a shelf and no true minimum.", "top_above_the_reactants_eV": {"rev-vdW-DF2": 0.7, "r²SCAN+rVV10": 0.83, "optB88-vdW": 0.76, "RPBE": 0.91, "range": "0.21 eV, 26% of their mean size (0.13 eV without RPBE)"}, "top_above_the_free_molecule_eV": {"rev-vdW-DF2": 0.33, "r²SCAN+rVV10": 0.46, "optB88-vdW": 0.28, "RPBE": 1.11, "range": "0.83 eV, 152% of their mean size (0.18 eV without RPBE)", "signs": "agree"}, "reaction_energy_eV": {"rev-vdW-DF2": -0.62, "r²SCAN+rVV10": -0.5, "optB88-vdW": -0.53, "RPBE": -0.2, "range": "0.42 eV, 91% of their mean size (0.12 eV without RPBE)", "signs": "agree"}, "rates": {"about": "By transition-state theory, at kT/h over the highest in free energy of the top and the two sides, with no tunnelling, diffusion or count of equivalent paths. Where two fragments meet, a constant is per site, and is to be multiplied by both coverages. The adsorbate's atoms vibrate harmonically on a rigid slab, with imaginary modes and those under 50 cm⁻¹ raised to that, which understates the entropy of what is loosely bound.", "°C": [200, 300, 400], "forward": {"rev-vdW-DF2_zero_point_change_to_the_top_eV": -0.03, "rev-vdW-DF2_prefactor_over_the_top_at_300_°C_per_s": "1.4e+12", "log10_rate_constant_per_s": {"rev-vdW-DF2": [5.0, 6.3, 7.2], "r²SCAN+rVV10": [3.6, 5.1, 6.2], "optB88-vdW": [4.4, 5.8, 6.8], "RPBE": [2.8, 4.4, 5.6], "range": [2.2, 1.9, 1.6], "range_without_RPBE": [1.4, 1.2, 1.0]}}, "backward": {"rev-vdW-DF2_zero_point_change_to_the_top_eV": 0.0, "rev-vdW-DF2_prefactor_over_the_top_at_300_°C_per_s": "2.2e+12", "log10_rate_constant_per_s": {"rev-vdW-DF2": [-1.8, 0.7, 2.4], "r²SCAN+rVV10": [-1.8, 0.6, 2.4], "optB88-vdW": [-1.4, 1.0, 2.7], "RPBE": [0.5, 2.6, 4.0], "range": [2.3, 2.0, 1.6], "range_without_RPBE": [0.4, 0.4, 0.3]}}, "from_the_gas": {"about": "Of an ideal gas that is trapped at every collision, and then either leaves or takes this step, on 15 sites a nm².", "collisions_per_site_and_s_at_10_Pa": [6500.0, 5900.0, 5500.0], "log10_chance_per_collision": {"rev-vdW-DF2": [-7.8, -7.0, -6.4], "r²SCAN+rVV10": [-9.1, -8.1, -7.3], "optB88-vdW": [-7.2, -6.5, -6.0], "RPBE": [-16.1, -13.9, -12.2], "range": [8.9, 7.4, 6.2], "range_without_RPBE": [1.9, 1.6, 1.3]}}}, "in_rev-vdW-DF2": {"apart": {"SiCl3F*": "no bond to the slab", "Cl*": "Cl to 1 Si and 1 Ti", "SiCl2F*": "Si to 1 Si and 1 Ti"}, "along_the_path": {"before": {"eV_against_the_top_on_the_structures_mesh": -0.64, "parting_Si2–Cl5_Å": 2.03, "bonded": "no bond to the slab"}, "top": {"eV_against_the_top_on_the_structures_mesh": 0.0, "parting_Si2–Cl5_Å": 2.28, "bonded": "Si to 1 Si; Cl to 1 Ti"}, "after": {"eV_against_the_top_on_the_structures_mesh": -0.98, "parting_Si2–Cl5_Å": 4.15, "bonded": "Si to 1 Si; Cl to 1 Si and 1 Ti"}}, "at_the_top": {"bonds_to_the_slab_Å": {"Si2–Si(s)": [2.66], "Cl5–Ti(s)": [2.62]}, "own_bonds_Å": {"F1–Si2": 1.62, "Si2–Cl3": 2.08, "Si2–Cl4": 2.08, "Si2–Cl5": 2.28}, "bader_charge_e": -0.41, "bader_charges_e": {"F1": -0.86, "Si2": 2.56, "Cl3": -0.72, "Cl4": -0.71, "Cl5": -0.67}, "work_function_eV": {"clean": 4.68, "with_it": 5.27}, "d_band_centre_of_the_bonded_atoms_when_clean_eV": 1.13, "largest_move_of_a_slab_atom_Å": 0.13, "wavenumbers_cm-1": "70i 18 24 48 70 85 134 171 178 226 239 309 459 507 809", "structure_Å": "F1 0.00 0.00 2.59; Si2 -1.60 -0.26 2.64; Cl3 -2.76 1.45 2.87; Cl4 -1.71 -1.08 4.55; Cl5 -2.63 -2.09 1.75; Si(s) -1.51 0.19 0.02; Ti(s) -2.76 -2.02 -0.86"}}, "notes": ["SiCl3F* is taken as it lands from the gas, with no full bond from its Si to the slab. A form with one may be much lower, and may be the one in which it lands on another face.", "In RPBE the reactant lies above the free molecule at this structure, so that method's rates here mean little."], "run_times": ["a search for a fragment's poses with the learned potential PET-MAD (77 atoms): 349 s on 16 vCPUs (AMD EPYC).", "a search for a step's saddles with the learned potential PET-MAD (77 atoms): 1,760 s on 16 vCPUs (AMD EPYC).", "rev-vdW-DF2 search for a saddle and its ends in our DFT code, with the learned potential PET-MAD choosing the steps, 2 runs (77 atoms): 480 to 974 s each on 16 vCPUs (AMD EPYC).", "rev-vdW-DF2 relaxation of a slab in our DFT code (72 atoms): 25 s on 16 vCPUs (AMD EPYC).", "rev-vdW-DF2 single point on a slab in our DFT code, with a search for lower electronic states, 3 runs (72 to 77 atoms): 14 to 346 s each on 16 vCPUs (AMD EPYC).", "r²SCAN+rVV10 single point on a slab in our DFT code, with a search for lower electronic states, 2 runs (72 to 77 atoms): 85 to 174 s each on 16 vCPUs (AMD EPYC).", "optB88-vdW single point on a slab in our DFT code, with a search for lower electronic states, 2 runs (72 to 77 atoms): 27 to 55 s each on 16 vCPUs (AMD EPYC).", "RPBE single point on a slab in our DFT code, with a search for lower electronic states, 2 runs (72 to 77 atoms): 19 to 42 s each on 16 vCPUs (AMD EPYC).", "searches for saddles and their ends with a learned potential, and not DFT (77 atoms): 16 s on one shared H100.", "rev-vdW-DF2 force constants of an adsorbate by finite differences in our DFT code (77 atoms): 445 s on 16 vCPUs (AMD EPYC)."]}